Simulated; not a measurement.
{"formula": "Sc3Co", "space_group": "Pnma", "property": "orbital make-up of the electronic states", "method": {"name": "r²SCAN, with Löwdin's projections of the states", "program": "our DFT code", "known_error": "In our tests on 61 crystals, our DFT code and VASP agreed within 0.05 eV on a centre and 1 point on a share nine times in ten, but another choice of orbitals often changes a share by 10 to 60% of itself, and typically moves a centre by 0.1 eV, or by 0.3 for an early metal's d and 0.7 for a metal's p."}, "notes": ["Our DFT code projects the states on free atoms' orbitals, made orthogonal by Löwdin's method, and our own script averages over energy, so counts and shares are approximate.", "A shell's centre is the mean energy of the middle 80% of its filled states, over all its element's atoms, and its marks are the means around their 10% and 90% points. Its count includes its share of the bonds, so a formally empty shell has one too.", "Energies are from the Fermi level, and states are counted down to −12 eV, or −17 for Sc 3d. A shell may have gaps between its marks, so its centre is a mean and needn't be a level. Weight in a distant band can pull a mark far out, and the centre too.", "Densities of states are of both spins, and are converged to about 5%, except beside narrow peaks and in dips. Those at the Fermi level are averaged over about 0.1 eV, so beside a steep edge they take in its tail.", "The rest of the states lies in shells that aren't named, such as most elements' outer s, or in no orbital, as between the atoms. Most metals' empty p shells aren't projected on, so their neighbours' counts and shares take in part of that weight.", "The d shell of Sc is wide enough to take in part of the neighbours' states, so its weight in the filled states and at the Fermi level can be too high.", "The remaining notes are on the crystal's structure and ground state.", "r²SCAN puts the magnetic metals Cr, Fe and Co too low in energy beside many of their compounds, so one that has been made can seem unstable, most of all where that element is among its competing phases.", "r²SCAN can give a metal moments that are too large, or that the real one lacks, and can choose the wrong order."], "values": {"filled_shells": {"Sc 3d": {"electrons_per_atom": 1.9, "centre_eV": -1.33, "lower_mark_eV": -2.7, "upper_mark_eV": -0.2}, "Co 3d": {"electrons_per_atom": 8.0, "centre_eV": -1.8, "lower_mark_eV": -2.5, "upper_mark_eV": -1.0}}, "states_at_the_fermi_level_per_eV_per_atom": 1.07, "mean_states_per_eV_per_atom_in_ranges_from_the_fermi_level": {"−1.5 to 0 eV": 1.04, "−0.3 to 0 eV": 1.12, "0 to 0.3 eV": 1.06, "0 to 1.5 eV": 1.23}, "shares_at_the_fermi_level_percent": {"Sc 3d": 68, "Co 3d": 9, "the rest": 23}, "states_at_the_fermi_level_per_eV_per_atom_of_its_element": {"Sc 3d": 0.97, "Co 3d": 0.38}}, "structure": {"cell": {"a": 12.928, "b": 8.638, "c": 5.83}, "sites": [["Sc", "4c", 0.1068, 0.25, 0.2122], ["Sc", "4c", 0.3544, 0.25, 0.4505], ["Sc", "8d", 0.0368, 0.0652, 0.741], ["Sc", "8d", 0.2133, 0.5677, 0.4031], ["Co", "4c", 0.1811, 0.25, 0.6188], ["Co", "4c", 0.4391, 0.25, 0.0528]], "relaxed_in": "r²SCAN", "starting_structure": "a calculated one from the Materials Project"}, "ground_state": {"method": "r²SCAN", "program": "our DFT code", "energy_above_hull_meV_per_atom": 27, "magnetic_order": "antiferromagnetic"}, "notes_on_the_results": {"notes": ["Within 1.5 eV of the Fermi level the density of states, per eV and atom and averaged over about 0.1 eV, is highest (2.00) at the lower end of that range. Within 1.5 eV of the Fermi level it is lowest (0.70) at −0.75 eV.", "The remaining notes are on the crystal's structure and ground state.", "Another structure of this formula, one built by analogy with a form of Y₃Co, in space group P2_12_12_1, lies 11 meV per atom below the crystal."]}, "run_times": {"this_property": ["Our DFT code, r²SCAN single point with density of states (32 atoms, 72 k-points, 440-point k-mesh for the density of states, spin-polarised): 18 min on 32 vCPUs (AMD EPYC)."]}}